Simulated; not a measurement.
{"formula": "CaBi2O5", "space_group": "Pbca", "property": "large polarons", "method": {"name": "r²SCAN, by Fröhlich's model and Feynman's solution of it, from the band masses, the Born charges and the vibrations at Γ", "program": "dft", "known_error": "In our tests on six simple semiconductors and halides, the electrons' coupling lay within 20% of the value that follows from measurements in five (listed by Devreese, arXiv:cond-mat/0004497) and was half of it in CuCl (whose measured phonon we took from memory), and holes, edges of d or f bands and compounds of Pb, Bi or Po weren't tested."}, "notes": ["Spin–orbit coupling is left out. Where an edge is made of the levels of Bi, other than s levels, it can change that carrier's mass severalfold, and the other values change with the mass.", "Masses are in electron masses, at the polar phonons' energy from each band edge, and α is the Fröhlich coupling. The model leaves out short-range forces, which can trap a carrier whatever its α."], "caution": "Some of these results are doubtful; see the notes after them.", "values": {"electron_frohlich_coupling": 1.8, "electron_polaron_binding_meV": 93, "electron_polaron_mass_m_e": 0.8, "hole_frohlich_coupling": null, "hole_polaron_binding_meV": null, "hole_polaron_mass_m_e": null, "mean_longitudinal_polar_phonon_meV": 50}, "structure": {"cell": {"a": 5.641, "b": 16.486, "c": 10.571}, "sites": [["Ca", "8c", 0.0061, 0.0918, 0.1449], ["Bi", "8c", 0.0255, 0.7606, 0.147], ["Bi", "8c", 0.0543, 0.5613, 0.8767], ["O", "8c", 0.0915, 0.1707, 0.6915], ["O", "8c", 0.219, 0.0049, 0.7309], ["O", "8c", 0.1579, 0.0544, 0.4594], ["O", "8c", 0.2516, 0.6851, 0.2688], ["O", "8c", 0.3192, 0.6258, 0.9592]], "relaxed_in": "r²SCAN", "starting_structure": "a calculated one from the Materials Project"}, "ground_state": {"method": "r²SCAN", "program": "dft", "energy_above_hull_meV_per_atom": 8, "magnetic_order": "none"}, "notes_on_the_results": {"notes": ["ε∞ is 5.03 and ε₀ is 16.9, and 1/ε∞ − 1/ε₀, as a mean over directions, is 0.138. The longitudinal polar modes that screen most lie between 19 and 78 meV. One mean stands for them only roughly.", "Electrons, at Γ: the conductivity mass is 0.56, and α uses ⟨√m⟩² = 0.58. Summed over the polar modes, α is 1.80, and with a mean phonon of 50 meV the length √(ħ/2mω) is 11.5 Å. The polaron is bound by 92.7 meV, and its mass is 0.80.", "Holes, at Γ: their bands are flat in some direction, so they have no mass, and the model doesn't apply.", "With so narrow a calculated gap, ε∞ and a light band's mass can be far off, and the polarons' values with them.", "The remaining notes are on the crystal's structure and ground state.", "The crystal's relaxation moved far from the starting structure.", "At its size, the gap in r²SCAN is typically 20 to 40% too narrow, by our tests, and can be under half the real one."]}, "run_times": {"this_property": ["r²SCAN DFPT Γ-point phonons, permittivity and Born charges with their ground state (64 atoms, 30 k-points, further k-points of its own for the field's response): 22 s on one H100 GPU.", "r²SCAN single point with band energies (64 atoms, 12 k-points, bands at 56 k-points): 76 s on 16 vCPUs (Intel Xeon).", "Together these used 20 vCPU-minutes and 22 s of an H100."]}}